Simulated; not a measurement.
{"formula": "Sr2P2S6", "space_group": "P2_1/c", "property": "point defect", "of": {"defect": "As on S's site", "site": ["S", "4e", 0.2794, 0.688, 0.9633]}, "method": {"name": "HSE06 supercell at one k-point, with the atoms held where r²SCAN left them after a search in PBEsol, and corrected for its size", "program": "VASP 6.6.1, with our DFT code for the band gap and the permittivities, and pydefect 0.10.1 for the correction", "known_error": "Only two deep acceptors' levels were checked, which were 0.06 and 0.13 eV deeper than measured."}, "notes": ["The remaining notes are on the crystal's structure and ground state.", "The gap in r²SCAN is typically 20 to 30% too narrow, by our tests."], "caution": "Some of these results are doubtful; see the notes after them.", "structure": {"cell": {"a": 6.717, "b": 7.632, "c": 11.436, "beta": 124.27}, "sites": [["Sr", "4e", 0.2092, 0.1132, 0.2493], ["P", "4e", 0.1285, 0.6071, 0.0655], ["S", "4e", 0.0894, 0.2025, 0.9415], ["S", "4e", 0.2794, 0.688, 0.9633], ["S", "4e", 0.3602, 0.5037, 0.2589]], "relaxed_in": "r²SCAN", "starting_structure": "a calculated one from the Materials Project"}, "values": {"host_band_gap_eV": 4.27, "stable_charges": [3, 1, 0, -1], "further_charges_may_be_stable": true, "transition_levels": [{"charges": "+3/+1", "above_valence_band_eV": 0.41, "below_conduction_band_eV": 3.86}, {"charges": "+1/0", "above_valence_band_eV": 1.48, "below_conduction_band_eV": 2.8}, {"charges": "0/-1", "above_valence_band_eV": 1.9, "below_conduction_band_eV": 2.38}]}, "ground_state": {"method": "r²SCAN", "program": "our DFT code", "energy_above_hull_meV_per_atom": 0, "magnetic_order": "none"}, "notes_on_the_results": {"notes": ["Charges from +3 to −1 were calculated, in a supercell of 60 atoms whose images lie 10.2 Å apart. There, at one mean-value k-point, away from Γ, VASP relaxed 18 defect structures with PBEsol, and then, with r²SCAN, the best at each charge that the defect held. A relaxation stops, often at its first step in the second functional, once it is predicted to gain under 4 meV more in the first or 8 meV in the second, and that gain is counted. One that runs out of steps may have up to 50 meV left. The size correction (after Kumagai and Oba) uses a static permittivity of 7.9 to 8.9 by axis. Of three sites it is on the one that is lowest at a charge of −1, by 0.03 and 0.15 eV in PBEsol. Its other charges were started only there, and on another site its levels may differ.", "VASP then ran HSE06 on five of the defect's structures and on the perfect cell, with the atoms held. Those are the states that were stable in r²SCAN or might become so, and the hybrid hasn't tested any other charge. The valence-band top is the perfect cell's highest level, moved by r²SCAN's step from its k-point to the true top, and the gap of 4.3 eV is HSE06's by our DFT code.", "As the Fermi level rises through the gap, the defect's charge goes from +3 to +1, then 0, then −1. (+3/+1) lies 0.41 eV above the valence-band top and 3.86 eV below the conduction-band bottom. It takes more than one electron at once, but there the charge +2 lies 0.05 eV higher, so near that a negative U isn't shown. (+1/0) lies 1.48 eV above the valence-band top and 2.80 eV below the conduction-band bottom. (0/−1) lies 1.90 eV above the valence-band top and 2.38 eV below the conduction-band bottom.", "Counting from the valence-band top, the study from r²SCAN's energies, in the same gap, has (+3/+2) at 0.36 eV; (+2/+1) at 0.45 eV; (+1/0) at 1.38 eV; (0/−1) at 1.92 eV.", "At a charge of −1, it has 1 P at 2.18 Å, where S had 1 P at 2.03 Å, and lies 0.3 Å off the site. At a charge of 0, with one unpaired electron and 73% of the atoms' spin on one As, it has 1 P at 2.24 Å, where S had 1 P at 2.03 Å, and lies 0.3 Å off the site. At a charge of +1, it has 1 P at 2.31 Å and 1 S at 2.42 Å, where S had 1 P at 2.03 Å, and lies 0.8 Å off the site, and 3 S atoms have moved 0.6 to 0.8 Å towards the defect's site. At a charge of +3, it has 3 S at 2.32 to 2.39 Å, where S had 1 P at 2.03 Å (of which 1 P is now 3.92 Å away), and lies 2.2 Å off the site.", "At a charge of +3 it has moved so far that it is really an interstitial beside a vacancy. Only the nearest neighbours are listed, so longer bonds may be left out.", "HSE06 often makes so wide a gap too narrow, by a few tenths of an eV or, in the widest, by over 2 eV, so levels may lie further from one edge or both than is given, and one just inside the true gap may be missed."]}, "run_times": {"this_property": ["Our DFT code, r²SCAN single point (20 atoms, 24 k-points): 18 s on 4 vCPUs (Intel Xeon Platinum 8259CL).", "Our DFT code, HSE06 single point with band energies (20 atoms, 12 k-points, bands at 1 k-point): 78 s on 16 vCPUs (AMD EPYC).", "Our DFT code, r²SCAN single point with band energies (20 atoms, 36 k-points, bands at 4 k-points): 17 s on 4 vCPUs (AMD EPYC).", "Our DFT code, r²SCAN DFPT Γ-point phonons, permittivity and Born charges with their ground state (20 atoms, 24 k-points, further k-points of its own for the field's response): 48 s on 16 vCPUs (AMD EPYC).", "pydefect, finite-size charge corrections, 23 runs: 2 to 3 s each on 4 vCPUs (AMD EPYC), summing to 62 s.", "Its runs, timed or not, include those on the perfect crystal, and the semilocal search for the defect's structures."]}}